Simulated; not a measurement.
{"formula": "Na2ZnSbH", "space_group": "P2_1/m", "property": "refractive index and optical absorption", "method": {"name": "r²SCAN by independent particles, moved to HSE06's gap, without excitons, local fields, phonons or spin–orbit coupling", "program": "dft", "known_error": "In our tests on 54 crystals with direct gaps over 1.2 eV, it missed the refractive index measured below the gap by 3% on average, while Abbe numbers were about a quarter too high, and absorption near the edge was often only half the measured."}, "notes": ["If p, d or f levels of Sb form a band edge, spin–orbit coupling mixes them, which can shrink the spread between polarisations.", "The onsets share the error of HSE06's gap. In our tests on 150 semiconductors to which it gave 1 to 4 eV, HSE06 missed the measured gap by 0.3 eV on average, and was up to about 1 eV too narrow in ionic ones.", "Coordinates of k are in the reciprocal axes of the conventional cell.", "The remaining notes are on the crystal's structure and ground state.", "The gap in r²SCAN is typically 20 to 30% too narrow, by our tests.", "With spin–orbit coupling a gap in r²SCAN is usually too narrow, so it needn't be nearer the real one than the gap without."], "structure": {"cell": {"a": 6.335, "b": 4.383, "c": 8.435, "beta": 108.91}, "sites": [["Na", "2e", 0.1888, 0.25, 0.406], ["Na", "2e", 0.2236, 0.25, 0.9516], ["Zn", "2e", 0.5771, 0.25, 0.7629], ["Sb", "2e", 0.6558, 0.25, 0.2928], ["H", "2e", 0.8484, 0.25, 0.842]], "relaxed_in": "r²SCAN", "starting_structure": "a calculated one from the Alexandria database"}, "values": {"refractive_index_at_long_wavelengths": 2.73, "electronic_permittivity": 7.44, "refractive_index_at_589_nm": 3.5, "refractive_index_at_589_nm_by_polarisation": {"perpendicular to the bc plane": 2.76, "along c": 3.72, "along b": 3.9}, "birefringence_at_long_wavelengths": 0.541, "birefringence_at_589_nm": 1.139, "abbe_number": null, "onset_of_direct_absorption_at_1_per_μm_eV": 2.29, "onset_above_band_gap_eV": 0.29, "onset_of_direct_absorption_at_10_per_μm_eV": 2.33, "direct_absorption_at_589_nm_per_μm": 0, "efficiency_of_an_ideal_solar_cell_0.5_μm_thick_by_direct_absorption_percent": 14.1}, "ground_state": {"method": "r²SCAN", "program": "dft", "energy_above_hull_meV_per_atom": 20, "magnetic_order": "none"}, "notes_on_the_results": {"notes": ["Every transition is moved up by 0.26 eV, which makes the least direct gap 2.29 eV, as in HSE06. The band gap in HSE06 is 2.00 eV, and without phonons nothing is absorbed between the two.", "The transition across r²SCAN's least direct gap, at a point near k = (0.15, 0.47, −0.48), is allowed: its Kane energy 2|p|²/m is 3.30 eV, as a mean over polarisations. Another strong transition lies only 0.08 eV higher, and isn't counted.", "Some polarisation reaches 1 per μm at 2.29 eV, and at 2.55 eV all of them do, a spread of 0.25 eV. The first polarisation lies along c and the last perpendicular to the bc plane, 89° apart.", "Up to 9 eV, the mean ε₂, smoothed by 0.1 eV, has peaks of 13 at 2.8 eV and 10 at 3.5 eV.", "The mean index rises by 0.6532 from 656 to 486 nm, for an Abbe number of 3.8, which doesn't count, since the crystal absorbs at or near those wavelengths.", "Sunlight (AM1.5G) offers 14.6 mA/cm² above the band gap of 2.00 eV, of which a film 500 nm thick on a mirror, with no reflection at its front, absorbs 9.0 by direct transitions. With only the radiative loss of a perfect absorber with that gap, a film's efficiency would be 14.1%.", "Spin–orbit coupling, which is left out, narrows the band gap by 0.17 eV, but hardly changes the least direct one."]}, "run_times": {"this_property": ["HSE06 single point with band energies (10 atoms, 50 k-points, bands at 11 k-points): 22 s on 16 vCPUs (Intel Xeon).", "r²SCAN single point with independent-particle optics (10 atoms, 80 k-points, 88 bands, k·p interpolation between the k-points): 76 s on 4 vCPUs (Intel Xeon).", "r²SCAN single point with independent-particle optics (10 atoms, 80 k-points, 1 k-point for the optics, 18 empty bands): 24 s on 4 vCPUs (Intel Xeon).", "Together these used 13 vCPU-minutes."]}}